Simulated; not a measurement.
{"formula": "TaN", "space_group": "Fm-3m", "property": "relaxed structure and ground state", "method": {"name": "HSEsol", "program": "dft", "in_general": "The crystal is relaxed with density functional theory in a plane-wave PAW code, using HSEsol, a hybrid of PBEsol with a quarter of exact exchange at short range, with spin. DFT starts from a learned potential's guess (PET-MAD or PET-OMat) where that lies near the starting structure, and from the starting structure too where the guess goes far. A few collinear magnetic orders are tried wherever a moment survives, and the relaxation keeps the starting symmetry unless such an order lowers it. All this is at 0 K, for perfectly ordered crystals, without zero-point energy, spin–orbit coupling, a Hubbard U or long-range dispersion forces. Here r²SCAN relaxes each crystal first and searches its magnetic orders. HSEsol then relaxes it again on a coarser k-mesh, and its energy is corrected to the usual mesh by the change that r²SCAN shows between the two. In HSE06, where we tested it, that leaves an error of about 2 meV per atom in an insulator, and up to 20 in a metal. Where both functionals give a crystal no moments and a gap of over 0.15 eV, and r²SCAN shows that the coarser mesh displaces its structure, that is corrected in the same way.", "caveats": ["HSEsol keeps HSE06's screening length, which HSE06's authors chose partly by its agreement with 13 solids' measured band gaps."]}, "notes": ["HSEsol began from r²SCAN's result, and ran on a coarser k-mesh. Its energy is corrected to the usual mesh by the change that r²SCAN shows between the two, which in a metal leaves it uncertain by 5 to 20 meV per atom."], "values": {"volume_Å3_per_atom": 10.33, "density_g_per_cm3": 15.67, "formation_energy_eV_per_atom": -1.05, "band_gap_eV": 0.0, "magnetic_order": "none"}, "structure": {"cell": {"a": 4.356}, "sites": [["Ta", "4a", 0, 0, 0], ["N", "4b", 0.5, 0.5, 0.5]], "relaxed_in": "HSEsol", "starting_structure": "a calculated one from the Materials Project", "before_relaxation": {"space_group": "Fm-3m", "cell": {"a": 4.423}, "sites": [["Ta", "4a", 0, 0, 0], ["N", "4b", 0.5, 0.5, 0.5]]}}, "notes_on_the_results": {"notes": ["Relaxed TaN: space group Fm-3m, 2 atoms in the primitive cell, 10.33 Å³ per atom, 15.67 g/cm³", "Neighbours: Ta has 6 N at 2.18 Å and 12 Ta at 3.08 Å [TaN₆ octahedron]. N has 6 Ta at 2.18 Å.", "Formation energy: −1.050 eV per atom, from bcc Ta (space group Im-3m) and N₂ molecules.", "Magnetism: no moments. No lower state with moments came from a search in r²SCAN, or from a start with high spins in HSEsol. HSEsol wasn't started with opposed spins, with which it often opens a gap in a salt whose d levels are partly filled. So such a state may lie lower.", "r²SCAN had relaxed the crystal to 10.62 Å³ per atom.", "Band gap (HSEsol): none, so it is a metal."]}, "run_times": {"this_calculation": ["r²SCAN single point, 6 runs (2 atoms): from 2 s (432 k-points, spin-polarised) to 6 s (14×14×14 k-mesh, spin-polarised, light settings) on 4 vCPUs, summing to 19 s.", "r²SCAN relaxation, 2 runs (2 atoms, 4 steps): 5 s (16×16×16 k-mesh) and 22 s (21×21×21 k-mesh) on 4 vCPUs.", "r²SCAN+U single point, 12 runs: from 2 s (2 atoms, 432 k-points, spin-polarised) to 13 s (4 atoms, 1,372 k-points, spin-polarised, light settings) on 4 vCPUs (AMD EPYC), summing to 63 s.", "r²SCAN+U search for the lowest filling of the orbitals (2 atoms, 5×5×5 k-mesh, spin-polarised, light settings): 4 s on 4 vCPUs (AMD EPYC).", "HSEsol single point, 4 runs (2 atoms, 2,000 k-points): from 12 s to 28 s on 16 vCPUs (AMD EPYC), summing to 87 s.", "PBEsol+U single point (2 atoms, 5×5×5 k-mesh, spin-polarised): 1 s on 4 vCPUs (Intel Xeon).", "HSEsol relaxation (2 atoms, 2,000 k-points, 5 steps): 56 s on 16 vCPUs (AMD EPYC).", "Together these used 46 vCPU-minutes."]}}